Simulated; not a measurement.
{"formula": "BaAgBiTe3", "space_group": "P2_1/m", "property": "band gap under pressure", "method": {"name": "r²SCAN+rVV10, from cells of slightly less and more volume with the shape and atoms relaxed, at 0 K", "program": "dft", "known_error": "In our tests of r²SCAN on nine mostly stiff crystals without moments, the gap's dE/d ln V was on average 1.0 eV from the measured one and its dE/dP 7 meV per GPa, though a soft crystal's error per GPa can be many times that."}, "notes": ["The remaining notes are on the crystal's structure and ground state.", "The ground state's two gaps alone don't show whether spin–orbit coupling has inverted the bands.", "r²SCAN+rVV10 puts Cu's and Ag's filled d levels too high, so such a compound's gap is typically 0.6 to 1.1 eV too narrow, and can close.", "With spin–orbit coupling a gap in r²SCAN+rVV10 is usually too narrow, unless the bands are inverted, so it needn't be nearer the real one than the gap without."], "caution": "Some of these results are doubtful; see the notes after them.", "structure": {"cell": {"a": 9.26, "b": 4.551, "c": 10.009, "beta": 103.71}, "sites": [["Ag", "2e", 0.073, 0.25, 0.0804], ["Ba", "2e", 0.1878, 0.25, 0.7546], ["Bi", "2e", 0.6715, 0.25, 0.6504], ["Te", "2e", 0.1045, 0.25, 0.3783], ["Te", "2e", 0.559, 0.25, 0.3337], ["Te", "2e", 0.7554, 0.25, 0.9745]], "relaxed_in": "r²SCAN+rVV10", "starting_structure": "a calculated one from the Alexandria database"}, "values": {"gap_slope_with_pressure_meV_per_GPa": 45.5, "gap_slope_with_log_volume_eV": -1.52, "least_direct_gap_slope_with_log_volume_eV": -2.08, "hydrostatic_bulk_modulus_GPa": 33.4}, "ground_state": {"method": "r²SCAN+rVV10", "program": "dft", "energy_above_hull_meV_per_atom": 4, "band_gap_eV": 0.97, "band_gap_with_spin_orbit_eV": 0.3, "magnetic_order": "none"}, "notes_on_the_results": {"notes": ["With 2% less and more volume (steps of 0.02 in ln V), and the shape and atoms relaxed, the pressure changes by +0.70 and −0.64 GPa, which is a bulk modulus of 33.4 GPa. Each 1% of volume changes a by 0.59%, b by 0.17% and c by 0.23%, and the angles too.", "The r²SCAN+rVV10 gap changes by +30 meV when squeezed and by −31 meV when stretched, so dE/d ln V is −1.52 eV and dE/dP is 45.5 meV per GPa.", "The least direct gap changes by +42 meV when squeezed and by −41 meV when stretched, so its dE/d ln V is −2.08 eV and its dE/dP is 62.3 meV per GPa.", "Spin–orbit coupling more than halves the gap in r²SCAN+rVV10, so these values, which leave it out, may be far off."]}, "run_times": {"this_property": ["r²SCAN+rVV10 relaxation in a fixed cell, 9 runs (12 atoms, 100 k-points): from 24 s (3 steps) to 54 s (5 steps) on 16 vCPUs (Intel Xeon), summing to 5.7 min.", "r²SCAN+rVV10 single point with band energies, 3 runs (12 atoms, 30 k-points): from 12 s (bands at 36 k-points) to 24 s (bands at 34 k-points) on 16 vCPUs (Intel Xeon), summing to 59 s.", "Together these used 1.8 vCPU-hours."]}}